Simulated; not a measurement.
{"formula": "Ag9AlS6", "space_group": "P1", "property": "electric field gradients and quadrupole couplings", "method": {"name": "r²SCAN", "program": "dft", "known_error": "In our tests on 74 crystals, 83 quadrupole couplings of various elements lay typically 10% from the measured ones, and within 25% four times in five, though small ones can be far off."}, "notes": ["The gradients are for atoms at rest. Vzz is the tensor's principal value of largest size. A coupling is the size of eQVzz/h, for the isotope's tabulated quadrupole moment Q (Stone, IAEA, INDC(NDS)-0833, 2021). A site's number counts its element's sites in the structure's order.", "The remaining notes are on the crystal's structure and ground state.", "r²SCAN puts Cu's and Ag's filled d levels too high, so such a compound's gap is typically 0.6 to 1.1 eV too narrow, and can close."], "values": {"sites": {"Ag1": {"Vzz_1e21_V_per_m2": 13.5, "asymmetry": 0.33}, "Ag2": {"Vzz_1e21_V_per_m2": -13.5, "asymmetry": 0.18}, "Ag3": {"Vzz_1e21_V_per_m2": 8.77, "asymmetry": 0.77}, "Ag4": {"Vzz_1e21_V_per_m2": -2.83, "asymmetry": 0.55}, "Ag5": {"Vzz_1e21_V_per_m2": 14.6, "asymmetry": 0.14}, "Ag6": {"Vzz_1e21_V_per_m2": 9.77, "asymmetry": 0.17}, "Ag7": {"Vzz_1e21_V_per_m2": -4.28, "asymmetry": 0.54}, "Ag8": {"Vzz_1e21_V_per_m2": 10.1, "asymmetry": 0.59}, "Ag9": {"Vzz_1e21_V_per_m2": 4.51, "asymmetry": 0.48}, "Al": {"Vzz_1e21_V_per_m2": 0.84, "asymmetry": 0.35, "Vzz_axis": "at 63° to its shortest bond (to S)", "isotope": "27Al", "quadrupole_coupling_size_MHz": 2.99, "highest_NQR_line_MHz": 0.876}, "S1": {"Vzz_1e21_V_per_m2": 3.13, "asymmetry": 0.73, "isotope": "33S", "quadrupole_coupling_size_MHz": 5.26, "highest_NQR_line_MHz": 2.85}, "S2": {"Vzz_1e21_V_per_m2": 2.98, "asymmetry": 0.51, "isotope": "33S", "quadrupole_coupling_size_MHz": 5.0, "highest_NQR_line_MHz": 2.6}, "S3": {"Vzz_1e21_V_per_m2": 1.31, "asymmetry": 0.64, "isotope": "33S", "quadrupole_coupling_size_MHz": 2.2, "highest_NQR_line_MHz": 1.17}, "S4": {"Vzz_1e21_V_per_m2": 2.17, "asymmetry": 0.56, "isotope": "33S", "quadrupole_coupling_size_MHz": 3.64, "highest_NQR_line_MHz": 1.91}, "S5": {"Vzz_1e21_V_per_m2": 3.44, "asymmetry": 0.25, "isotope": "33S", "quadrupole_coupling_size_MHz": 5.77, "highest_NQR_line_MHz": 2.91}, "S6": {"Vzz_1e21_V_per_m2": -2.11, "asymmetry": 0.29, "isotope": "33S", "quadrupole_coupling_size_MHz": 3.54, "highest_NQR_line_MHz": 1.79}}}, "structure": {"cell": {"a": 7.56, "b": 7.598, "c": 7.664, "alpha": 90.14, "beta": 119.59, "gamma": 119.65}, "sites": [["Ag", "1a", 0, 0, 0], ["Ag", "1a", 0.0237, 0.8028, 0.3918], ["Ag", "1a", 0.2794, 0.2577, 0.4509], ["Ag", "1a", 0.3288, 0.0399, 0.8709], ["Ag", "1a", 0.4788, 0.4984, 1.0019], ["Ag", "1a", 0.5169, 0.0165, 0.4621], ["Ag", "1a", 0.6052, 0.6569, 0.4301], ["Ag", "1a", 0.6902, 0.9616, 0.1507], ["Ag", "1a", 0.9335, 0.3854, 0.4745], ["Al", "1a", 0.9464, 0.496, 0.9588], ["S", "1a", 0.1761, 0.6103, 0.3173], ["S", "1a", 0.205, 0.6384, 0.8561], ["S", "1a", 0.4655, 0.2683, 0.2385], ["S", "1a", 0.6897, 0.6007, 0.8124], ["S", "1a", 0.7141, 0.1358, 0.8585], ["S", "1a", 0.9709, 0.0462, 0.5458]], "relaxed_in": "r²SCAN", "starting_structure": "a calculated one from the Alexandria database"}, "ground_state": {"method": "r²SCAN", "program": "dft", "energy_above_hull_meV_per_atom": 1, "magnetic_order": "none"}, "notes_on_the_results": {"notes": ["By Löwdin's projections, Al's p orbital along the axis of Vzz holds 0.56 electrons, and the two across it 0.58 each on average. These counts move charge from anions to cations, so they compare only between sites with like neighbours, and to about 0.03 electron. In our tests an imbalance of under 0.2 electron followed the gradient poorly."]}, "run_times": {"this_property": ["r²SCAN single point with electric field gradients (16 atoms, 5×5×5 k-mesh): 20 s on 16 vCPUs (AMD EPYC).", "r²SCAN single point (16 atoms, 5×5×5 k-mesh): 32 s on 16 vCPUs (AMD EPYC).", "Together these used 14 vCPU-minutes."]}}